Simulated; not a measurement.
{"formula": "MoRh6Pd", "space_group": "P4/mmm", "property": "Bader charges", "method": {"name": "r²SCAN, with Bader's analysis of the density", "program": "our DFT code", "known_error": "In our tests on over 100 crystals, our DFT code's and VASP's mean charges of an element differed by 0.01 e in the median, and by about 0.3 e at most, in perchlorates, where our DFT code's match a calculation with all the electrons."}, "notes": ["Sites are numbered by element in the order of the structure's list, and are given only where an element's atoms differ by 0.05 e or more.", "A Bader charge is not an oxidation state: in a salt it's usually smaller, and in an alloy it also counts how the atoms share the space.", "Our own script averages the atoms' charges, and gives any maximum of the density on a bond between two like atoms of a non-metal or metalloid to those atoms.", "Electrons between the atoms, as in an electride, count as an atom's unless the density has a maximum there."], "structure": {"cell": {"a": 3.834, "c": 7.638}, "sites": [["Mo", "1a", 0, 0, 0], ["Rh", "1c", 0.5, 0.5, 0], ["Rh", "1d", 0.5, 0.5, 0.5], ["Rh", "4i", 0, 0.5, 0.2424], ["Pd", "1b", 0, 0, 0.5]], "relaxed_in": "r²SCAN", "starting_structure": "a calculated one from the Alexandria database"}, "values": {"mean_charges_e": {"Mo": 1.09, "Rh": -0.16, "Pd": -0.1}, "charges_of_unlike_sites_e": {"Rh1": -0.26, "Rh2": -0.05, "Rh3": -0.17}, "mean_basin_volumes_Å3": {"Mo": 12.1, "Rh": 14.3, "Pd": 14.3}}, "ground_state": {"method": "r²SCAN", "program": "our DFT code", "energy_above_hull_meV_per_atom": 33, "magnetic_order": "none"}, "run_times": {"this_property": ["Our DFT code, r²SCAN single point with Bader charges (8 atoms, 810 k-points): 29 s on 4 vCPUs (AMD EPYC)."]}}